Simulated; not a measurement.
{"material": "amorphous Si₇₉Al₂₁ oxynitride with 62% N", "family": "silicate glasses and oxynitrides", "design": {"base": "Si", "second": "Al", "second_percent": 21, "third": null, "third_percent": 0, "fourth": null, "fourth_percent": 0, "nitrogen": 62}, "nominal_atomic_percent": {"Al": 8.58, "N": 36.66, "O": 22.47, "Si": 32.29}, "method": "The learned potential PET-MAD-S 1.6 cooled 6 melts of about 100 atoms (starting temperature 3800 to 4200 K) at 84 to 93 K/ps, with its pressure corrected to DFT's, to 45% of their starting temperature, and then to 300 K in a few ps. r²SCAN+rVV10 then relaxed each glass's atoms and volume at 0 K. Springs kept the hot anions from pairing. So fast a quench leaves more disorder than a real glass has, and the composition may really crystallise or unmix. VASP then calculated the cells in r²SCAN+rVV10 at one k-point, without spin. A cell counts as relaxed if no force is over 0.15 eV/Å. A learned potential proposes how the ions follow a strain or a field, and directions in which it slides are pinned. That can leave one cell's modulus a fifth too high. The moduli are Voigt's averages, an upper bound. Neighbours are counted within 1.32 times the cation's usual distance to its three nearest anions, and their means are over the cations. The mean bond length averages each kind of bond's median. The formation energy is from the elements' crystals and molecules, whose runs had their own cutoff and k-meshes, with no correction. The electrons' responses are plain r²SCAN's. The spectrum is of independent electrons on a finer mesh, with the empty bands raised by HSE06's shift. Tauc's line is fitted where α is 30,000 to 200,000 per cm, and no gap is given where it ends well below the cells' lowest transitions. The index is at 633 nm, from ε∞ in a finite field, with that spectrum's dispersion.", "check_against_measurements": {"summary": "Against measurements on dense films and bulk glasses of oxides and oxynitrides, this method's mean error, and its root-mean-square error in a change, were: density 1% low and 5% (45 cases); Young's modulus 18% low and 21% (29 cases); index 1% high and 3% (34 cases); dielectric constant κ 3% low and 37% (76 cases); Tauc gap 13% low and 23% (31 cases, and 1 with no value). Over amorphous materials of all sorts, they were 1% high and 2% for 50 bond lengths, and 1% high and 13% for 53 coordination numbers. No formation energy or thermal conductivity was compared.", "properties": {"density": {"bar": "met", "least_change_taken_as_resolved": "12%"}, "Young's modulus": {"bar": "missed, with an error in a change of 21% (23% among films), against a bar of 11% and 64% for predicting no change", "least_change_taken_as_resolved": "26%"}, "refractive index": {"bar": "missed, with an error in a change of 4.1% among films, against a bar of 3.5% and 19% for predicting no change", "least_change_taken_as_resolved": "7%"}, "dielectric constant κ": {"bar": "missed, with an error in a change of 37% (45% among films), against a bar of 15% and 90% for predicting no change", "least_change_taken_as_resolved": "45%"}, "Tauc gap": {"bar": "missed, with an error in a change of 23%, against a bar of 9% and 39% for predicting no change", "least_change_taken_as_resolved": "26%"}, "mean bond length": {"bar": "missed, with an error in a change of 2.7% among films, against a bar of 2% and 22% for predicting no change", "least_change_taken_as_resolved": "4%"}, "mean coordination number": {"bar": "missed, with an error in a change of 13% (15% among films), against a bar of 10% and 69% for predicting no change", "least_change_taken_as_resolved": "17%"}}}, "density_g_per_cm3": {"mean": 2.887, "standard_error": 0.03, "cells": 6}, "youngs_modulus_gpa": {"mean": 184.38, "standard_error": 7.849, "cells": 6}, "refractive_index": {"mean": 1.854, "standard_error": 0.011, "cells": 4}, "static_dielectric_constant": {"mean": 7.603, "standard_error": 0.311, "cells": 4}, "tauc_gap_ev": {"mean": 4.956, "standard_error": 0.146, "cells": 4}, "mean_coordination": {"mean": 4.061, "standard_error": 0.02, "cells": 6}, "mean_bond_length_angstrom": {"mean": 1.739, "standard_error": 0.003, "cells": 6}, "formation_energy_ev_per_atom": {"mean": -1.748, "standard_error": 0.004, "cells": 6}, "reuss_lower_bound_on_youngs_modulus_gpa": 174.167, "neighbours": {"Al": {"N": {"number": 2.569, "median_distance_angstrom": 1.881}, "O": {"number": 1.745, "median_distance_angstrom": 1.829}}, "N": {"Al": {"number": 0.598, "median_distance_angstrom": 1.881}, "Si": {"number": 2.525, "median_distance_angstrom": 1.733}}, "O": {"Al": {"number": 0.664, "median_distance_angstrom": 1.829}, "Si": {"number": 1.627, "median_distance_angstrom": 1.635}}, "Si": {"N": {"number": 2.865, "median_distance_angstrom": 1.733}, "O": {"number": 1.13, "median_distance_angstrom": 1.635}}}, "spectrum": {"note": "Near and below the gap it includes the defect states that so fast a quench leaves.", "photon_energy_ev": [4.0, 4.5, 5.0, 5.5, 6.0, 6.5, 7.0, 7.5, 8.0], "epsilon_2": [0.001, 0.019, 0.045, 0.16, 0.38, 0.689, 1.131, 1.532, 2.131]}, "notes_on_the_results": {"remarks": ["HSE06's highest filled and lowest empty levels at Γ, which may be a defect's, lie 4.05, 4.92, 4.60, 3.71 eV apart in the cells. It puts the six levels on each side of the gap 0.94 eV further apart, on average, than r²SCAN does.", "Tauc's line is fitted to the cells' mean r²SCAN spectrum of independent electrons, raised by that much, where α is 30,000 to 200,000 cm⁻¹. α first reaches 10,000 cm⁻¹ at 5.25 eV and 100,000 cm⁻¹ at 6.50 eV.", "The cells' own indices are 1.831, 1.869, 1.839, 1.875, and those cells' mean density is 2.876 g/cm³."]}, "run_times": ["melt and quench on the learned potential PET-MAD-S 1.6 (with VASP's single points, to correct its pressure), 6 runs (98 to 103 atoms): 6,540 to 7,342 s each on 4 vCPUs (AMD EPYC).", "r²SCAN+rVV10 relaxation in VASP, 6 runs (98 to 103 atoms): 207 to 857 s each on 16 vCPUs (AMD EPYC, Intel Xeon).", "r²SCAN response to a field in VASP, 4 runs (98 to 103 atoms): 378 to 919 s each on 16 vCPUs (AMD EPYC, Intel Xeon).", "r²SCAN+rVV10 force constants in VASP, 4 runs (98 to 103 atoms): 370 to 567 s each on 16 vCPUs (AMD EPYC, Intel Xeon).", "r²SCAN+rVV10 elastic constants in VASP, 6 runs (98 to 103 atoms): 628 to 1,194 s each on 16 vCPUs (AMD EPYC, Intel Xeon).", "HSE06 levels in VASP, 4 runs (98 to 103 atoms): 81 to 144 s each on 16 vCPUs (AMD EPYC, Intel Xeon).", "r²SCAN optical spectrum in VASP, 4 runs (98 to 103 atoms): 361 to 680 s each on 16 vCPUs (AMD EPYC, Intel Xeon)."]}